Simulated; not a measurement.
{"formula": "LiPrO2", "space_group": "P2_1/c", "property": "point defect", "of": {"defect": "Li vacancy"}, "method": {"name": "HSE06 supercell at one k-point, with the atoms held where r²SCAN left them after a search in PBEsol, and corrected for its size", "program": "VASP 6.6.1, with our DFT code for the band gap and the permittivities, and pydefect 0.10.1 for the correction", "known_error": "This sort of defect wasn't checked systematically, but donors' levels deeper than 0.1 eV were 0.3 eV from measured ones on average, and anion vacancies' 0.5 eV; it binds localised holes less deeply than our study in r²SCAN, by up to 2 eV in the widest gaps."}, "notes": ["Charges from +3 to −1 were calculated, in a supercell of 64 atoms whose images lie 9.5 Å apart. There, at one mean-value k-point, away from Γ, VASP relaxed 13 defect structures with PBEsol, and then, with r²SCAN, the best at each charge that the defect held. A relaxation stops, often at its first step in the second functional, once it is predicted to gain under 4 meV more in the first or 8 meV in the second, and that gain is counted. One that runs out of steps may have up to 50 meV left. The size correction (after Kumagai and Oba) uses a static permittivity of 15.1 to 19.5 by axis.", "A real Pr ion may take a hole itself, and turn tetravalent, so a state or level that has holes on other atoms may not be real.", "Only the nearest neighbours are listed, so longer bonds may be left out.", "The remaining notes are on the crystal's structure and ground state.", "Pr is calculated as trivalent, with its 4f electrons held in the core, so their moment and levels are left out. Its PAW file is pslibrary's, regenerated with an added f projector that was set by agreement with VASP.", "Pr's filled 4f level can really lie above the anions' bands, and narrow the gap greatly.", "The gap in r²SCAN is usually too narrow, unless a real 4f level lies inside it."], "caution": "Some of these results are doubtful; see the notes after them.", "structure": {"cell": {"a": 5.813, "b": 6.146, "c": 5.827, "beta": 102.26}, "sites": [["Li", "4e", 0.1638, 0.1418, 0.1888], ["Pr", "4e", 0.2989, 0.57, 0.1984], ["O", "4e", 0.0733, 0.6305, 0.7961], ["O", "4e", 0.4084, 0.2386, 0.9838]], "relaxed_in": "r²SCAN", "starting_structure": "a calculated one from the Materials Project"}, "values": {"host_band_gap_eV": 4.96, "stable_charges": null, "transition_levels": [{"charges": "+1/0", "above_valence_band_eV": null, "below_conduction_band_eV": null}, {"charges": "0/-1", "above_valence_band_eV": null, "below_conduction_band_eV": null}]}, "ground_state": {"method": "r²SCAN", "program": "our DFT code", "energy_above_hull_meV_per_atom": 0, "magnetic_order_without_4f_moments": "none"}, "notes_on_the_results": {"notes": ["VASP then ran HSE06 on three of the defect's structures and on the perfect cell, with the atoms held. Those are the states that were stable in r²SCAN or might become so, and the hybrid hasn't tested any other charge. The valence-band top is the perfect cell's highest level, moved by r²SCAN's step from its k-point to the true top, and the gap of 5.0 eV is HSE06's by our DFT code. The 4f electrons of Pr are held in the core, so any band edge, level or trapping that they would bring is left out.", "As the Fermi level rises through the gap, the defect's charge seems to go from +1 to 0, then −1. (+1/0) isn't settled: at a charge of 0, the study in r²SCAN, with self-interaction taken out, traps its hole, and the hybrid binds it less than that study does, and by under 0.6 eV if at all, on a structure from that study. The charge of +1 may not be stable at all, since the state at a charge of 0 may lie lower. (0/−1) isn't settled: at a charge of 0, the study in r²SCAN, with self-interaction taken out, traps its hole, and the hybrid binds it less than that study does, and by under 0.6 eV if at all, on a structure from that study. Whatever that state's energy, the charges +1 and −1 cross 0.33 eV above the valence-band top and 4.63 eV below the conduction-band bottom, so the acceptor level is at least that deep.", "Counting from the valence-band top, the study from r²SCAN's energies, in the same gap, has (0/−1) at 0.77 eV. That study's energy at a charge of 0 isn't plain r²SCAN's, whose self-interaction tends to spread a carrier. The trapped hole's energy is taken from its orbital, as calculated in the same structure without that carrier.", "At a charge of −1, its 4 nearest O (at first 1.90 to 2.13 Å away) move about 0.15 Å outwards. At a charge of +1, one O atom nearby moves 1.2 Å towards the site, and then has 1 O at 1.52 Å.", "At a charge of +1, HSE06 leaves a force of 0.8 eV/Å, net of any in the perfect cell, on an atom, so that state might gain up to some tenths of an eV by relaxing. With self-interaction taken out, the study in r²SCAN traps a hole 0.77 eV from the valence-band top, at a charge of 0. Methods can differ by half an eV or more on such a carrier, even on one structure.", "These further numbers aren't settled. A state at a charge of 0 isn't counted, since a carrier is bound less than in r²SCAN with its self-interaction taken out. If it is counted, then by HSE06's own states, at +1, 0 and −1, (+1/0) lies 0.25 eV above the valence-band top, and (0/−1) lies 0.41 eV above the valence-band top.", "No starting structure put a second hole into the first one's distortion, so a state with two may lie lower than any here, which would deepen its level or add one.", "HSE06 often makes so wide a gap too narrow, by a few tenths of an eV or, in the widest, by over 2 eV, so levels may lie further from one edge or both than is given, and one just inside the true gap may be missed.", "The remaining notes are on the crystal's structure and ground state.", "Learned potentials relaxed some other structures of this formula and put them higher, and DFT didn't calculate them, so one may still be lower."]}, "run_times": {"this_property": ["Our DFT code, r²SCAN single point (16 atoms, 48 k-points): 10 s on 4 vCPUs (AMD EPYC).", "Our DFT code, HSE06 single point with band energies (16 atoms, 30 k-points, bands at 3 k-points): 73 s on 16 vCPUs (AMD EPYC).", "Our DFT code, r²SCAN single point with band energies (16 atoms, 90 k-points, bands at 4 k-points): 12 s on 4 vCPUs (AMD EPYC).", "Our DFT code, r²SCAN DFPT Γ-point phonons, permittivity and Born charges with their ground state (16 atoms, 48 k-points, 4×4×4 k-mesh for the field's response in a reduced basis, 128-point k-mesh for the sum of the electric susceptibility): 4.5 min on 16 vCPUs (AMD EPYC).", "pydefect, finite-size charge corrections, 23 runs: 1 to 4 s each on 4 vCPUs, summing to 52 s.", "Its runs, timed or not, include those on the perfect crystal, and the semilocal search for the defect's structures."]}}